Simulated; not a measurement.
{"formula": "Ba4InNbO8", "space_group": "Cmmm", "property": "surface energy and band edges", "of": {"face": "(1 1 1)", "termination": "O, with 2 Ba at 0.48 Å beneath it as cut"}, "method": {"name": "r²SCAN on a slab, with HSE06 for the band edges that are marked so", "program": "dft", "known_error": "In our tests on ten faces, ionisation energies were on average 0.4 eV off in HSE06 and 0.8 in r²SCAN, and up to 1.1 and 1.7 too low (MgO), and seven faces' affinities 0.3 and 0.4 eV off on average, and up to 0.9 and 1.2; the surface energy is untested."}, "notes": ["The band edges are the crystal's own, and leave out the face's states in the gap.", "The cut parts a slightly buckled plane of atoms, and a face that ends in the whole plane can have very different values.", "The cut breaks 27.4 Ba–O (2.84 to 2.96 Å) and 3.4 In–O (2.19 Å) bonds per nm², for the two new faces together.", "The slab is bare and stoichiometric. A learned potential (PET-OMat) chose its cut and starting positions, from which r²SCAN relaxed it, with its middle held. A reconstruction may have been missed.", "The remaining notes are on the crystal's structure and ground state.", "In a wide-gap oxide of Ti, V, Nb, Ta, Mo or W, the gap in r²SCAN is typically 0 to 15% below the measured edge of absorption, by our tests."], "caution": "Some of these results are doubtful; see the notes after them.", "structure": {"cell": {"a": 5.885, "b": 13.357, "c": 5.899}, "sites": [["Ba", "4i", 0, 0.3535, 0], ["Ba", "4j", 0, 0.1455, 0.5], ["In", "2a", 0, 0, 0], ["Nb", "2c", 0.5, 0, 0.5], ["O", "4i", 0, 0.161, 0], ["O", "4j", 0, 0.3482, 0.5], ["O", "8o", 0.261, 0, 0.2637]], "relaxed_in": "r²SCAN", "starting_structure": "a guess, made by putting other elements into another crystal's structure, and relaxing or resizing it with learned potentials", "slab": {"atoms": 70, "thickness_A": 19.9, "surface_cell": {"a": 7.3, "b": 8.33, "gamma": 106.5}}}, "values": {"surface_energy_J_per_m2": 0.87, "ionisation_energy_eV": 4.0, "electron_affinity_eV": 0.38, "ionisation_energy_hse06_eV": 4.62, "electron_affinity_hse06_eV": 0.02, "gap_at_face_eV": 3.09, "empty_surface_states_below_conduction_bottom_eV": 0.53, "tensile_surface_stress_averaged_over_directions_N_per_m": 0.6, "outer_atoms_move_out_from_slab_middle_A": {"O": -0.06}}, "ground_state": {"method": "r²SCAN", "program": "dft", "energy_above_hull_meV_per_atom": 0, "magnetic_order": "none"}, "notes_on_the_results": {"notes": ["The lowest of the face's empty states lies only 0.90 eV under the vacuum level, and so may reach well outside the face."]}, "run_times": {"this_property": ["The learned potential PET-OMat, first guess at the structure, which DFT may not use (14 atoms): 10 s on 4 vCPUs (AMD EPYC).", "The learned potential PET-OMat, screening and relaxations of candidate slabs, 3 runs (at most 128 atoms): from 95 s (1 face) to 7.8 min (14 faces) on 16 vCPUs, summing to 11 min.", "r²SCAN relaxation in a fixed cell, 6 runs (cell with vacuum): from 11 s (28 atoms, 9 k-points, 5 steps) to 66 s (84 atoms, 6 k-points, 10 steps) on 16 vCPUs (AMD EPYC), summing to 3.3 min.", "r²SCAN single point, 6 runs: from 12 s (14 atoms, 4×4×4 k-mesh) to 40 s (56 atoms, 3 k-points, cell with vacuum) on 4 vCPUs (AMD EPYC), summing to 2.4 min.", "r²SCAN single point, 6 runs (cell with vacuum): from 10 s (42 atoms, 4 k-points) to 48 s (84 atoms, 8 k-points) on 16 vCPUs (AMD EPYC), summing to 2.5 min.", "r²SCAN single point with band energies, 3 runs (cell with vacuum): from 33 s (42 atoms, 16 k-points, bands at 28 k-points) to 88 s (70 atoms, 9 k-points, bands at 20 k-points) on 16 vCPUs (AMD EPYC), summing to 3.5 min.", "r²SCAN single point with band energies (14 atoms, 36 k-points, bands at 1 k-point): 6 s on 4 vCPUs (AMD EPYC).", "HSE06 single point with band energies (14 atoms, 36 k-points, bands at 4 k-points): 14 s on 16 vCPUs (AMD EPYC).", "HSE06 single point, 3 runs (cell with vacuum): from 27 s (28 atoms, 9 k-points) to 51 s (56 atoms, 3 k-points) on 16 vCPUs (AMD EPYC), summing to 2.1 min.", "Together these used 6.3 vCPU-hours.", "These runs were for 3 cuts of its faces together."]}}